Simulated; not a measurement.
{"step": "Mo(N(CH3)2)4(NH3)* → Mo(N(CH3)2)4* + NH3*", "face": "β-Mo₂N(001)", "about": "Part of a network of reactions for the thermal atomic layer deposition of Mo2N on itself. The slab was cut from the crystal at rev-vdW-DF2's lattice (a = 4.244, c = 7.987 Å), and is 10.3 Å thick, with its lowest 67% of atoms held and Mo and N outermost. In rev-vdW-DF2 it had the lowest surface energy of 12 endings with the film's own formula, of 8 low-index faces that aren't polar, each in its smallest cell. In rev-vdW-DF2's tests of this slab with Cl, CO and an adatom, a finer k-mesh than the energies' moved an energy of adsorption by up to 0.03 eV (1.3%), a wider cell (where the site was the same) by 0.01 eV (0.4%), and more held layers by 0.01 eV (0.6%), where the percentages are of those energies' mean size. In rev-vdW-DF2 3.5% of the bulk crystal's phonon modes are imaginary, down to 125i cm⁻¹, so it may distort, though this slab didn't. By that functional's static energies this ending would take up more N wherever the film is stable, so a lone fragment here binds to a face that would probably be partly covered. Vibrations are taken on a rigid slab, so by the reduced mass the stretch of a bond to one of its N, other than H's, can be a quarter or more too low. The film is taken to be this form of the crystal, though it may grow in another, or be amorphous.", "method": "Plane-wave PAW DFT in our DFT code. rev-vdW-DF2 made the structures and vibrations, from starts that learned potentials proposed, and r²SCAN+rVV10, optB88-vdW and RPBE are single points on those structures. optB88-vdW is close kin to rev-vdW-DF2, so their agreement shows little, and RPBE has no dispersion, so it binds large fragments too weakly. A star marks what is adsorbed. Each fragment is alone in its cell on a clean face, where a film that grows is crowded and rough. Energies are electronic, with no zero-point energy unless they say so. The slab is Mo108N54, with its lowest 108 atoms held, in a cell of 1.62 nm² by 30 Å, with a dipole correction. Its k-mesh is 2×2 shifted for structures and 2×2 shifted for energies, which are extrapolated from a Gaussian smearing of 0.2 eV. Each energy had a search for lower electronic states. rev-vdW-DF2's also tested for a magnet, and the other methods have spin only where it found one. Wavenumbers are with the slab held still, so by the reduced mass the stretch of a bond to one of its atoms is too low, by up to about half where that atom is much the lighter. Reactants and products are each at their lowest found, and apart, from runs that aren't among those timed here. For a metal complex that any cycle doses, a whole silane, H2, O2, O3 and N2O, that is only among the forms in which it lands from the gas. Atoms count as bonded within 1.22 times the sum of their covalent radii plus 0.1 Å, and hollows of different stacking aren't told apart.", "search": "The learned potential PET-MAD began 36 scans and 80 guesses with the bonds half made, and refined the lowest, which it also tried at 24 other places. Another learned potential climbed from 32 copies of the lowest tops. DFT tried 2 of the lowest paths, and a lower one may exist. Moves between sites and conformers are taken to be faster than the step. One calculator jumped between all these structures, which is the likely cause of any warning on its trajectory's energy.", "known_errors": ["Against 15 barriers of small molecules on Ru, Rh, Ir and NiAl, derived from measurements (three are those of functionals that match molecular beams, one of them RPBE), the mean absolute error was 0.41 eV (46% of the mean size) in rev-vdW-DF2, 0.50 (55%) in r²SCAN+rVV10, 0.35 (39%) in optB88-vdW and 0.16 (18%) in RPBE. On average rev-vdW-DF2 put the 7 from the gas 0.56 eV (77%) too low, the 5 splittings on the surface 0.29 eV (31%) too low and the 3 recombinations 0.28 eV (22%) too high. In rev-vdW-DF2, 29 differences between them of over 0.2 eV (0.87 on average) were 58% off, and 86% had the right sign. So rev-vdW-DF2 missed our pass mark (0.2 eV and 25%, with differences under 50% off and 85% right in sign). RPBE met it. Trends between faces are barely tested. No measured case had a halogen, a precursor or a large ligand, or was on Mo or a silicide.", "In all 26 whole reactions that were checked against tabulated enthalpies (of metal halides, carbonyls and RuO₄), all four methods put the way from the gaseous precursor to the film too far uphill, by a mean 1.6 to 1.9 eV a molecule (47% to 57% of the mean size). Their spread doesn't show this error, and how it's shared among the steps is unknown.", "A random 162 steps were searched again on PET-MAD alone, about three times as hard and from another seed. In rev-vdW-DF2 its top was over 0.1 eV lower (about 14% of a typical barrier) in 24, and that much higher in 11. Only 10 of the lower ones were converged saddles that lead to the products, and those were at most 0.5 eV lower.", "As a test of the program alone, VASP made r²SCAN+rVV10 single points on the same structures for 1099 steps of smaller fragments without spin. Its barriers differed from our DFT code's by a mean 0.004 eV (0.6% of their mean size), and by at most 0.03."], "outcome": "On the lowest proposed path DFT found no saddle, and its start relaxed straight to the products. The top is no stationary point: DFT relaxed it with its reacting coordinates held where PET-MAD's path was highest, and with springs on any other bond within the adsorbate that was about to part.", "top_above_the_reactants_eV": {"r²SCAN+rVV10": 0.54, "RPBE": 0.42}, "reaction_energy_eV": {"rev-vdW-DF2": -0.96, "r²SCAN+rVV10": -0.92, "optB88-vdW": -0.95, "RPBE": -1.14, "range": "0.22 eV, 22% of their mean size (0.04 eV without RPBE)", "signs": "agree"}, "rates": {"about": "By transition-state theory, at kT/h over the highest in free energy of the top and the two sides, with no tunnelling, diffusion or count of equivalent paths. Where two fragments meet, a constant is per site, and is to be multiplied by both coverages. The adsorbate's atoms vibrate harmonically on a rigid slab, with imaginary modes and those under 50 cm⁻¹ raised to that, which understates the entropy of what is loosely bound.", "°C": [200, 300, 400], "forward": {"rev-vdW-DF2_zero_point_change_to_the_top_eV": -0.02, "rev-vdW-DF2_prefactor_over_the_top_at_300_°C_per_s": "9.4e+12", "log10_rate_constant_per_s": {"rev-vdW-DF2": [10.2, 10.7, 11.1], "r²SCAN+rVV10": [7.4, 8.4, 9.2], "optB88-vdW": [10.1, 10.7, 11.0], "RPBE": [8.6, 9.4, 10.0], "range": [2.8, 2.3, 1.9], "range_without_RPBE": [2.8, 2.3, 1.9]}}, "backward": {"rev-vdW-DF2_zero_point_change_to_the_top_eV": 0.0, "rev-vdW-DF2_prefactor_over_the_top_at_300_°C_per_s": "5.9e+11", "log10_rate_constant_per_s": {"rev-vdW-DF2": [-1.4, 0.9, 2.5], "r²SCAN+rVV10": [-3.7, -1.0, 0.9], "optB88-vdW": [-1.4, 0.9, 2.5], "RPBE": [-4.9, -2.0, 0.1], "range": [3.5, 2.9, 2.4], "range_without_RPBE": [2.3, 1.9, 1.6]}}}, "in_rev-vdW-DF2": {"apart": {"Mo(N(CH3)2)4(NH3)*": "Mo to 4 Mo; N to 1 Mo (×3)", "Mo(N(CH3)2)4*": "Mo to 4 Mo; N to 1 Mo (×3)", "NH3*": "N to 1 Mo"}, "along_the_path": {"top": {"eV_against_the_top_on_the_structures_mesh": 0.0, "parting_Mo1–N38_Å": 2.97, "bonded": "Mo to 4 Mo and 1 N; N to 1 Mo (×4); H to 1 Mo"}, "after": {"eV_against_the_top_on_the_structures_mesh": -0.16, "parting_Mo1–N38_Å": 3.04, "bonded": "Mo to 2 Mo and 1 N; N to 1 Mo (×4)"}}, "at_the_top": {"bonds_to_the_slab_Å": {"Mo1–N(s)": [2.07], "Mo1–Mo(s)": [2.61, 2.66, 3.31, 3.47], "N6–Mo(s)": [2.15], "H9–Mo(s)": [2.15], "N15–Mo(s)": [2.2], "N33–Mo(s)": [2.16], "N38–Mo(s)": [2.4]}, "own_bonds_Å": {"Mo1–N6": 2.26, "C2–N6": 1.48, "N6–C7": 1.47, "Mo1–N15": 2.13, "C11–N15": 1.47, "N15–C16": 1.48, "Mo1–N24": 2.11, "C20–N24": 1.45, "N24–C25": 1.45, "Mo1–N33": 2.51, "C29–N33": 1.47, "N33–C34": 1.48}, "bader_charge_e": -0.64, "bader_charges_e": {"Mo1": 1.4, "C2": 0.31, "N6": -1.04, "C7": 0.29, "N15": -1.02, "C16": 0.29, "C20": 0.35, "N24": -1.08, "C25": 0.34, "C29": 0.29, "N33": -1.07, "C34": 0.3, "N38": -1.08}, "work_function_eV": {"clean": 4.16, "with_it": 3.33}, "d_band_centre_of_the_bonded_atoms_when_clean_eV": -0.3, "largest_move_of_a_slab_atom_Å": 0.27, "wavenumbers_cm-1": "50i 41 55 68 79 100 108 130 139 151 169 177 191 196 201 207 219 221 223 236 249 253 258 262 275 281 295 299 305 316 322 336 342 352 388 423 469 472 505 510 519 530 546 584 613 873 878 888 939 951 973 984 1027 1036 1041 1049 1061 1064 1075 1089 1099 1103 1108 1110 1132 1146 1149 1168 1195 1203 1321 1335 1352 1372 1379 1385 1386 1389 1402 1403 1407 1408 1419 1420 1424 1431 1435 1440 1441 1448 1455 1457 1467 1512 1548 1583 2669 2792 2800 2809 2827 2842 2846 2848 2866 2882 2891 2894 2902 2921 2924 2929 2933 2959 2996 3028 3033 3078 3080 3152 3204 3315 3365", "structure_Å": "Mo1 0.00 0.00 1.86; C2 -2.68 1.34 2.82; H3 -3.65 1.71 2.42; H4 -1.97 2.16 2.76; H5 -2.83 1.09 3.89; N6 -2.24 0.16 2.05; C7 -3.32 -0.81 2.30; H8 -3.32 -1.21 3.33; H9 -3.26 -1.71 1.65; H10 -4.31 -0.33 2.15; C11 -1.06 -3.00 2.32; H12 -1.93 -2.70 1.70; H13 -1.41 -2.96 3.37; H14 -0.79 -4.05 2.12; N15 0.08 -2.12 2.05; C16 1.22 -2.67 2.81; H17 1.47 -2.04 3.68; H18 2.12 -2.75 2.17; H19 1.00 -3.69 3.18; C20 -0.88 -0.55 4.80; H21 -1.38 0.07 5.59; H22 -1.66 -1.06 4.23; H23 -0.30 -1.32 5.34; N24 -0.03 0.26 3.95; C25 0.92 0.92 4.82; H26 0.39 1.49 5.61; H27 1.56 1.62 4.28; H28 1.59 0.21 5.35; C29 2.95 1.98 2.32; H30 2.41 2.79 1.83; H31 4.02 2.06 1.99; H32 3.00 2.15 3.42; N33 2.43 0.65 1.97; C34 3.31 -0.30 2.68; H35 4.36 0.04 2.60; H36 3.06 -0.37 3.75; H37 3.26 -1.29 2.23; N38 0.08 2.96 2.06; H39 0.07 2.31 2.85; H40 -0.83 3.43 2.04; H41 0.77 3.70 2.27; Mo(s) 0.29 2.68 -0.32; Mo(s) 0.32 -1.69 -0.10; N(s) 0.40 0.57 -0.09; Mo(s) -1.81 0.46 -0.04; Mo(s) 2.55 0.49 -0.19; Mo(s) -3.93 -1.59 -0.39"}}, "notes": ["Whatever has over nine atoms other than H is in a wider cell than the rest. Each energy is taken against its own cell's clean slab.", "Past the top further bonds part, to give Mo(N(CH3)2)3* + N(CH3)2* + NH3*, so the path doesn't end at the equation's products, and any backward rate follows only from detailed balance."], "doubts": ["Some of these results are doubtful; see the notes after them."], "notes_on_the_results": {"doubts": ["Mo(N(CH3)2)4(NH3)* has a moment in r²SCAN+rVV10 that differs from rev-vdW-DF2's by over 2 μB, so that energy may include the slab's own magnetism.", "Mo(N(CH3)2)4* has a moment in r²SCAN+rVV10 that differs from rev-vdW-DF2's by over 2 μB, so that energy may include the slab's own magnetism.", "NH3* had the program's warning on its electronic state: density in vacuum."]}, "run_times": ["a search for a fragment's poses with the learned potential PET-MAD (203 atoms): 3,038 s on 16 vCPUs (AMD EPYC).", "a search for a step's saddles with the learned potential PET-MAD (203 atoms): 14,407 s on 16 vCPUs (Intel Xeon).", "rev-vdW-DF2 search for a saddle and its ends in our DFT code, with the learned potential PET-MAD choosing the steps (203 atoms): 12,102 s on 16 vCPUs (Intel Xeon).", "rev-vdW-DF2 relaxation of a slab in our DFT code (162 atoms): 446 s on 16 vCPUs (Intel Xeon).", "rev-vdW-DF2 single point on a slab in our DFT code, with a search for lower electronic states, 3 runs (162 to 203 atoms): 199 to 890 s each on 16 vCPUs (AMD EPYC, Intel Xeon).", "r²SCAN+rVV10 single point on a slab in our DFT code, with a search for lower electronic states, 2 runs (162 to 203 atoms): 369 to 519 s each on 16 vCPUs (AMD EPYC, Intel Xeon).", "optB88-vdW single point on a slab in our DFT code, with a search for lower electronic states, 2 runs (162 to 203 atoms): 121 to 128 s each on 16 vCPUs (AMD EPYC).", "RPBE single point on a slab in our DFT code, with a search for lower electronic states, 2 runs (162 to 203 atoms): 101 to 141 s each on 16 vCPUs (AMD EPYC, Intel Xeon).", "searches for saddles and their ends with a learned potential, and not DFT (203 atoms): 46 s on one shared H100.", "rev-vdW-DF2 force constants of an adsorbate by finite differences in our DFT code, 7 runs (203 atoms): 1,975 to 2,780 s each on 16 vCPUs (AMD EPYC, Intel Xeon)."]}